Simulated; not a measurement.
{"formula": "Fr2LiPuI6", "space_group": "Fm-3m", "property": "magnetic ground state among collinear orders", "method": {"name": "r²SCAN+U (U = 1 eV on Pu)", "program": "dft", "known_error": "Our tests don't give its error for the magnetic order of a compound of Np or Pu, and it can choose the wrong order, or give one to a crystal that really has none."}, "notes": ["The moments are spins alone, and a site's is that within a sphere whose radius is about 0.4 of its atom's shortest bond.", "The values with spin–orbit coupling rest on a further run, with no atom moved and the spins started along c. All the others leave it out. A small change in an actinide's spin doesn't show that the coupling matters little.", "Nearly all the compounds of Fr from which the hull is built are copies of like elements' compounds, so a missing competing phase is likelier than usual.", "The moments on plutonium are the spins alone, without the orbital moment, which opposes the spin and is usually as large or larger. The real moments on plutonium, and their order, may be quite different, or they may vanish. With five 5f electrons plutonium's real moment is about 1 μB at most, and with six it is zero, so a larger spin here doesn't mean a larger real moment.", "With spin–orbit coupling a gap in r²SCAN+U is usually too narrow, so it needn't be nearer the real one than the gap without."], "caution": "Some of these results are doubtful; see the notes after them.", "values": {"magnetic_order": "ferromagnetic", "kind_of_order_is_decided_in_this_method": false, "net_moment_μB_per_formula_unit": 5.0, "magnetisation_T": 0.13, "site_moments_μB": {"Pu": 4.92}, "with_spin_orbit": {"sizes_of_spin_moments_μB": {"Pu": 4.75}, "net_spin_moment_μB_per_formula_unit": 4.86}, "without_it_on_the_same_k_points": {"sizes_of_spin_moments_μB": {"Pu": 4.92}, "net_spin_moment_μB_per_formula_unit": 5.0}, "list_of_orders": [{"order": "parallel spins", "energy_meV_per_magnetic_atom": 0}, {"order": "spins opposed in half of the Pu–Pu pairs at 8.61 Å", "energy_meV_per_magnetic_atom": 0.0}, {"order": "spins opposed in all of the Pu–Pu pairs at 8.61 Å", "energy_meV_per_magnetic_atom": 0.4}]}, "structure": {"cell": {"a": 12.179}, "sites": [["Fr", "8c", 0.25, 0.25, 0.25], ["Li", "4a", 0, 0, 0], ["Pu", "4b", 0.5, 0.5, 0.5], ["I", "24e", 0.2462, 0, 0]], "relaxed_in": "r²SCAN+U (U = 1 eV on Pu)", "starting_structure": "a guess, made by putting other elements into another crystal's structure, with its cell estimated from like compounds, by learned potentials and a fit to DFT's volumes"}, "ground_state": {"method": "r²SCAN+U", "program": "dft", "energy_above_hull_meV_per_atom": 0}, "notes_on_the_results": {"notes": ["By their coarse meshes of k-points, the list's energies can be several meV off.", "The competing phase LiI in space group P6_3mc has its ions in tetrahedra, and isn't the usual form, which is rock salt.", "The magnetic order is undecided, since the lowest states are too close to rank with confidence. One of them has opposed spins and no net moment, and the values are for another. The spins lie 8.6 Å or more apart and hardly couple, so they would be paramagnetic at all but the lowest temperatures.", "This is the lowest state found from three collinear starts. The list's distances and energies, per Pu, are from rougher runs with fewer k-points, on the structure relaxed from parallel spins. With the full k-points, and relaxed only where that promised a gain, the best other state lies within 0.1 meV per Pu of it. The gap depends on the order: in r²SCAN+U and on the same k-points, another state, with opposed spins and no net moment, has a gap that is 0.12 eV wider.", "An order of the f orbitals shifts atoms by up to 0.01 Å, which is averaged out in the structure that is given.", "The electrons with a U may settle in several states, and this is the lowest that a search found in this cell. The orbitals with a U have less symmetry than the starting structure, and the atoms were free to follow. A run that starts from free atoms' orbitals, with high parallel spins, ends instead in a metal. Before DFT's relaxation, which may have begun from a structure that a learned potential had relaxed, that lies 79 meV per atom above the lowest state that a search of the orbitals finds."]}}